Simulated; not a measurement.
{"capacitor": "A film of wurtzite AlN (0001), 8 cation planes thick, at the polar bulk's lattice, between Pt(110) electrodes", "model": "It's a periodic stack at 0 K, which starts as one domain with abrupt, coherent interfaces, though the search may move their outermost anions. One slab of the electrode joins the film's top to the next image's bottom, which shorts the capacitor. The cell's area is 41.6 Å², each plane has 5 of the film's cations, and the electrodes are strained onto it. Unless a change is named, the film starts stoichiometric, in whole bilayers. Polarisation is counted from the flat, layered form's, so it points to the metal-polar face.", "method": "Plane-wave PAW DFT in VASP 6.6.1 at 520 eV, with 4 irreducible k-points, Gaussian smearing of 0.15 eV and no spin. For each face the learned potential PET-MAD proposed structures, from a basin-hopping search of the registry and the outermost atoms' places, at one orientation of the electrode. Where it found several low ones, they were ranked by three DFT steps each, in a film of 6 cation planes whose middle was held as in the bulk. The whole stack's atoms and its third cell vector were then relaxed in r²SCAN+rVV10, with PET-MAD proposing the steps. Every other method is a single point on that structure. A barrier is the distance from the Fermi level to the film's band edge, extrapolated to its outermost cations along the straight line of the electrostatic potential at its middle's atoms, whose slope is the field. In a polar (001) fluorite that line is fitted with a tail from each face, which falls to 31% a plane, so its field is the one that the middle would have without the faces' distortions. r²SCAN+rVV10's edges are those of a crystal that repeats the film's middle, on a Γ-centred mesh and without spin–orbit coupling. Each other method's edges are those, moved by its difference from r²SCAN+rVV10 in the bulk. r²SCAN+rVV10, PBEsol, LDA and RPBE, whose gaps are too small, are each self-consistent in the whole stack, as is TASK, whose gap is wider. The values with HSE06's edges keep r²SCAN+rVV10's potential and Fermi level in the stack. The polarisation is the Berry phase of the crystal that repeats the middle, and the displacement field adds the electrons' response to the film's field, by PBEsol's optical permittivity. A layer's offset is null where it lacks a fifth or more of the bulk's anions. A contact is a pair within 1.2 times the sum of its covalent radii, and isn't a bond where anions lie between two metals.", "known_errors": "These ideal interfaces miss our marks against measured ones, which are rough, oxidised and full of defects. Our 52 barriers with HSE06's edges are a mean of 0.6 eV (28%) off, counting three that we couldn't calculate as wholly wrong, and their changes between electrodes 0.47 eV (94%), with 71% of signs right. In GaN the Fermi level always came out too near the valence band, by up to 1.2 eV. In our own tests, HSE06 in the whole stack differed from its edges alone by a mean of 0.15 eV, and by up to 0.7 (25%). An electrode twice as thick moved two stacks' barriers by up to 0.07 eV (3%), and Quantum ESPRESSO matched VASP's PBEsol barriers to a mean of 0.01 eV (under 1%). The barriers' changes on switching also miss our mark. Eight are a mean of 0.7 eV (130%) from measured ones, which is worse than guessing no change. SrRuO₃'s screening length on BaTiO₃ is 2.1 and 3.4 times two measured ones. An electrode twice as thick moved two stacks' changes by 0.05 eV (14 and 10%). Faces of nearly the same energy can have very different barriers, and the search can miss a lower one. Between HfO₂, Hf₀.₅Zr₀.₅O₂ and ZrO₂ on one electrode, beyond the usual shift between those films, 30% of the barriers differed by over 0.25 eV (14% of their mean), and the worst by 2.5 eV, which can reverse the change on switching. So such a difference may come from the face that was found, and not from the film or electrode.", "numerical_checks": "The relaxation took 5 DFT points, and left a largest force of 0.021 eV/Å. A single point with spin ended with no moment over 0.05 µB. A finer k-mesh moves PBEsol's barriers by up to 0.016 eV (0.4% of its gap), and the voltage across the film from -0.137 to -0.124 V (by 9%).", "the_film's_bulk": {"lattice": "stress-free", "atoms_in_its_cell": 4, "that_cell's_r²SCAN+rVV10_edges_A": [3.101, 3.101, 4.968], "angles_deg": [90.0, 90.0, 120.0], "gaps_eV": {"r²SCAN+rVV10": 4.93, "PBEsol": 4.22, "LDA": 4.32, "RPBE": 4.34, "TASK": 6.01, "HSE06": 5.67}, "the_polar_phase's_r²SCAN+rVV10_polarisation_across_the_film_uC_per_cm2": 135.2, "its_PBEsol_optical_permittivity": 4.7}, "the_electrodes": {"crystal": "fcc Pt", "face": "Pt(110)", "r²SCAN+rVV10_bulk_a_b_c_A": [3.935, 3.935, 3.935], "principal_strains_to_fit_the_film_percent": [-1.5, -3.5], "atomic_planes": 7, "atoms_in_its_first_plane": {"Pt": 4}}, "on_switching": {"about": "The downward state is the upward one inverted. Each polarity has its own lowest interfaces, so these include any change in their bonding or registry, which a real electrode may not follow. The effective screening length is ε₀ times the barrier's change over the displacement field's, and is negative where that bonding outweighs the imperfect screening.", "either_electrode": {"electron_barrier_with_the_polarisation_pointing_away_less_towards_it_eV": {"r²SCAN+rVV10": 0.15, "PBEsol": 0.14, "LDA": 0.16, "RPBE": 0.14, "TASK": 0.16, "the_methods_agree_in_sign": "yes", "PBEsol_on_a_finer_k-mesh": 0.12}, "r²SCAN+rVV10_effective_screening_length_A": 0.005}}, "polarised_upwards": {"outcome": "It stays polar, with 100% of the bulk's polarisation across its middle.", "between_the_outermost_cation_planes_A": 17.42, "barriers_at_the_bottom_and_top_eV": {"HSE06's edges on r²SCAN+rVV10's line-up": {"for_electrons": [3.66, 3.5], "for_holes": [2.01, 2.16]}, "r²SCAN+rVV10": {"for_electrons": [3.56, 3.41], "for_holes": [1.36, 1.51]}, "PBEsol": {"for_electrons": [3.04, 2.9], "for_holes": [1.18, 1.31]}, "LDA": {"for_electrons": [3.15, 2.99], "for_holes": [1.17, 1.33]}, "RPBE": {"for_electrons": [3.11, 2.97], "for_holes": [1.22, 1.36]}, "TASK": {"for_electrons": [4.48, 4.33], "for_holes": [1.52, 1.68]}, "PBEsol_on_a_finer_k-mesh": {"for_electrons": [3.02, 2.9], "for_holes": [1.19, 1.32]}}, "upward_field_in_the_film_MV_per_cm": {"r²SCAN+rVV10": -0.9, "PBEsol": -0.8, "LDA": -0.9, "RPBE": -0.8, "TASK": -0.9}, "r²SCAN+rVV10_in_the_middle": {"upward_polarisation_of_its_structure_at_no_field_uC_per_cm2": 134.7, "upward_displacement_field_uC_per_cm2": 134.3, "strain_across_the_film_percent": 0.0}, "r²SCAN+rVV10_cation_planes_from_the_bottom": {"height_A": [0.0, 2.49, 4.97, 7.45, 9.94, 12.42, 14.91, 17.42], "cations'_offset_above_their_layer's_anions_A": [0.52, 0.58, 0.58, 0.58, 0.59, 0.59, 0.59, 0.61], "that_offset_in_the_bulk_A": [0.59, 0.59, 0.59, 0.59, 0.59, 0.59, 0.59, 0.59], "states_at_the_Fermi_level_per_eV_and_cation": [0.0092, 0.0013, 0.00015, 1.9e-05, 2.4e-05, 0.00014, 0.0022, 0.0061], "cations'_mean_Bader_charge_e": [2.4, 2.4, 2.4, 2.4, 2.4, 2.4, 2.4, 2.35]}, "r²SCAN+rVV10_interfaces": {"bottom": {"outermost_cations_to_the_electrode's_first_plane_A": 2.45, "that_plane's_buckling_A": 0.29, "outermost_non-metals'_heights_beyond_those_cations_A": {"N": [0.44, 0.54, 0.54, 0.54, 0.54]}, "contacts_from_the_film_to_the_electrode": [{"pair": "N–Pt", "per_nm2": 12.0, "shortest_and_mean_A": [2.05, 2.14]}, {"pair": "Al–Pt", "per_nm2": 12.0, "shortest_and_mean_A": [2.58, 2.87]}], "Bader_charge_of_the_electrode's_nearer_half_e_per_nm2": 1.44, "outermost_non-metals'_mean_Bader_charges_e": {"N": -1.97}, "search": "PET-MAD relaxed 192 structures, and DFT tried 2. In J/m² over the chosen one they had 0.00, 0.23 in r²SCAN+rVV10, roughly, and 0.00, 0.23 on PET-MAD."}, "top": {"outermost_cations_to_the_electrode's_first_plane_A": 2.38, "that_plane's_buckling_A": 0.14, "outermost_non-metals'_heights_beyond_those_cations_A": {"N": [-0.66, -0.66, -0.6, -0.59, -0.54]}, "contacts_from_the_film_to_the_electrode": [{"pair": "Al–Pt", "per_nm2": 12.0, "shortest_and_mean_A": [2.45, 2.47]}], "Bader_charge_of_the_electrode's_nearer_half_e_per_nm2": -6.54, "outermost_non-metals'_mean_Bader_charges_e": {"N": -2.37}, "search": "PET-MAD relaxed 192 structures, and DFT tried 2. In J/m² over the chosen one they had 0.06, 0.00 in r²SCAN+rVV10, roughly, and -0.04, 0.00 on PET-MAD."}}, "r²SCAN+rVV10_structure": {"formula": "N40Al40Pt28", "cell_A": [[0.0, 5.371, 0.0], [-7.752, 2.685, 0.0], [0.36, 0.175, 30.884]], "only_these_atoms_are_printed": "those from 0.7 Å inside the outermost cations' planes to 3.7 Å outside", "atoms_x_y_z_A": "Pt -7.09 6.17 -2.53; Pt -6.90 3.48 -2.53; Pt -3.11 3.49 -2.49; Pt -3.10 6.17 -2.25; N -6.24 3.44 -0.54; N -1.65 0.76 -0.54; N -4.55 6.13 -0.54; N -7.72 6.12 -0.54; N -3.10 3.45 -0.44; Al -6.14 5.24 -0.06; Al -0.06 5.24 -0.05; Al -4.67 2.53 -0.02; Al -1.53 2.53 -0.02; Al -3.10 5.21 0.15; N -6.20 5.22 16.76; N -3.11 5.22 16.76; N -0.03 5.25 16.82; N -1.53 2.56 16.82; N -4.65 2.54 16.88; Al -1.59 0.77 17.39; Al -7.72 6.14 17.40; Al -4.65 6.09 17.41; Al -6.22 3.46 17.44; Al -3.09 3.46 17.44; Pt -2.40 1.06 19.72; Pt -4.68 5.29 19.73; Pt -6.96 6.44 19.75; Pt -6.71 3.72 19.85; Pt -2.67 3.70 19.87; Pt -4.69 2.32 21.12"}}, "notes_on_the_results": {"doubts": ["In this stack, the top electrode's plane 2, counted from the film, rearranged, with atoms 0.7 Å (rms) from its crystal's sites."]}, "run_times": ["r²SCAN+rVV10 relaxation of the film's bulk crystal in VASP (4 atoms): 126 s on 32 vCPUs (AMD EPYC).", "r²SCAN+rVV10, PBEsol, LDA, RPBE, TASK band edges of the film's bulk crystal in VASP (4 atoms): 22 s on 32 vCPUs (AMD EPYC).", "HSE06 band edges of the film's bulk crystal in VASP (4 atoms): 49 s on 32 vCPUs (AMD EPYC).", "r²SCAN+rVV10 Berry phases and PBEsol optical permittivity of the film's bulk crystal in VASP (4 atoms): 206 s on 32 vCPUs (Intel Xeon).", "r²SCAN+rVV10 relaxation of an electrode's bulk crystal in VASP (4 atoms): 309 s on 16 vCPUs (AMD EPYC).", "search for an interface's structure with the learned potential PET-MAD, 2 runs (68 atoms): 237 to 326 s each on 32 vCPUs (AMD EPYC, Intel Xeon).", "first relaxation of a capacitor with the learned potential PET-MAD, 4 runs (88 to 108 atoms): 19 to 21 s each on 8 vCPUs (AMD EPYC).", "r²SCAN+rVV10 relaxation of a capacitor in VASP, with steps from PET-MAD, 4 runs (88 to 108 atoms): 603 to 1,138 s each on 32 vCPUs (AMD EPYC, Intel Xeon).", "r²SCAN+rVV10 single point of a capacitor in VASP, with Bader charges by critic2 (108 atoms): 376 s on 32 vCPUs (AMD EPYC).", "PBEsol, LDA, RPBE single points of a capacitor in VASP (108 atoms): 375 s on 32 vCPUs (AMD EPYC).", "PBEsol single point of a capacitor in VASP (108 atoms): 379 s on 32 vCPUs (AMD EPYC).", "r²SCAN+rVV10 single point of a capacitor with spin in VASP (108 atoms): 1,163 s on 32 vCPUs (AMD EPYC).", "TASK single point of a capacitor in VASP (108 atoms): 365 s on 32 vCPUs (AMD EPYC).", "r²SCAN+rVV10 band edges and Berry phase of a crystal that repeats the film's middle in VASP (4 atoms): 37 s on 32 vCPUs (Intel Xeon)."]}